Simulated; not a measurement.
{"series": "Substitutional Sb at the perfect screw dislocation (glide set) in diamond-cubic elements", "what_changes": "the host", "about": "These values are gathered from the members' own records, and the series may have further members that aren't given here. A pair of members is compared in the methods that have both. The methods disagree on it if two put it in opposite orders, each by more than any stated margin, and it's otherwise too close to tell if one is within that margin. Signs are counted likewise. A percentage is null where the mean size is within the margin. Agreement between methods doesn't show that they're right.", "quantities": [{"quantity": "the binding energy at the best place found, with the Fermi level at mid-gap unless a note says otherwise, in eV (positive for attraction)", "methods_and_checks": ["Plane-wave PAW DFT, on periodic arrays of dislocations 1 to 4 nm apart. r²SCAN relaxed the structures, and the other methods are single points. This kind of calculation missed its small check against measurements. In Si, r²SCAN binds neutral O 44% and neutral B 90% more strongly than measured, and neutral Au 53% more weakly, though measurements average over sites. A weaker check of sites, mostly against images of nitride alloys, passed with 9 of 10: in eight cases in GaN, AlN and diamond (four from one experiment) r²SCAN puts the solute on the observed side of the core, as its size alone would, and in GaN it picks the dislocation that gathers more Al, but not the one that gathers more Mg. Binding energies in other hosts, and the charge levels, are unchecked."], "members": [{"member": "Si", "note": "Its charge is +1 at the core and +1 in the perfect crystal.", "r²SCAN": 0.28, "HSE06": 0.26, "dielectric-dependent r²SCAN hybrid": 0.27}, {"member": "Ge", "note": "Its charge is +1 at the core and +1 in the perfect crystal. Its Fermi level is 48% of the way up the gap. In r²SCAN the clean cell would itself take up charge at that Fermi level, so the neutral line isn't the true reference there. Its record lists other doubts.", "r²SCAN": 0.25, "HSE06": 0.23, "dielectric-dependent r²SCAN hybrid": 0.24}], "agreement": {"margin": 0.03, "all methods": {"on_each_member's_sign": {"agree": 2, "disagree": 0}, "on_each_pair's_order": {"agree": 0, "disagree": 0, "too_close_to_tell": 1}}, "HSE06 against r²SCAN": {"on_each_member's_sign": {"agree": 2, "disagree": 0}, "on_each_pair's_order": {"agree": 0, "disagree": 0, "too_close_to_tell": 1}, "mean_difference": -0.02, "mean_absolute_difference_as_percent_of_the_mean_size": 7.5, "mean_absolute_difference_in_changes_between_members_as_percent_of_their_mean_size": 0.0}, "dielectric-dependent r²SCAN hybrid against r²SCAN": {"on_each_member's_sign": {"agree": 2, "disagree": 0}, "on_each_pair's_order": {"agree": 0, "disagree": 0, "too_close_to_tell": 1}, "mean_difference": -0.01, "mean_absolute_difference_as_percent_of_the_mean_size": 3.8, "mean_absolute_difference_in_changes_between_members_as_percent_of_their_mean_size": 0.0}}}]}